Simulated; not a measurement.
{"formula": "Zr2TeS3", "space_group": "C2/m", "property": "effective masses", "method": {"name": "r²SCAN+rVV10 without spin–orbit coupling or phonons, as the bare bands' conductivity masses, averaged over each edge's carriers at 300 K", "program": "The DFT code and BoltzTraP2 26.3.1"}, "notes": ["The layers lie in the bc plane.", "A carrier's mass is the harmonic mean over directions.", "The distance to the next band is the least at one k-point, among the states within 0.1 eV of the edge.", "Spin–orbit coupling on its heavy atoms can change the masses markedly.", "Coordinates of k are in the reciprocal axes of the conventional cell."], "caution": "Some of these results are doubtful; see the notes after them.", "values": {"electron_mass_mₑ": 0.81, "electron_masses_by_direction_mₑ": {"at 2° from c": 0.45, "along b": 0.93, "at 2° from the normal to the bc plane": 2.3}, "electron_mass_within_layers_mₑ": 0.61, "electron_density_of_states_mass_mₑ": 2.2, "effective_density_of_conduction_states_at_300_K_per_cm3": 8.3e+19, "conduction_bottom_at": "zone-boundary point k = (0.5, 0.5, 0)", "distance_to_the_next_conduction_band_eV": 0.06, "hole_mass_mₑ": 0.25, "hole_masses_by_direction_mₑ": {"along b": 0.11, "at 2° from c": 0.32, "at 2° from the normal to the bc plane": 12}, "hole_mass_within_layers_mₑ": 0.17, "hole_density_of_states_mass_mₑ": 0.65, "effective_density_of_valence_states_at_300_K_per_cm3": 1.3e+19, "valence_top_at": "Γ", "distance_to_the_next_valence_band_eV": 0.53}, "structure": {"cell": {"a": 14.169, "b": 3.753, "c": 12.967, "beta": 117.4}, "sites": [["Zr", "4i", 0.2526, 0, 0.1232], ["Zr", "4i", 0.2458, 0, 0.6203], ["Te", "4i", 0.1009, 0, 0.2159], ["S", "4i", 0.139, 0, 0.7347], ["S", "4i", 0.3622, 0, 0.5125], ["S", "4i", 0.3618, 0, 0.014]], "relaxed_in": "r²SCAN+rVV10", "starting_structure": "a calculated one from the Alexandria database"}, "ground_state": {"method": "r²SCAN+rVV10", "program": "dft", "energy_above_hull_meV_per_atom": 12, "magnetic_order": "none"}, "notes_on_the_results": {"notes": ["The gap of these bands, 0.14 eV, is well under HSE06's with spin–orbit coupling, 0.39, so a light band's mass is probably too light.", "The remaining notes are on the crystal's structure and ground state.", "In r²SCAN+rVV10, a gap as narrow as this crystal's is often half the real one, or less."], "on_the_method": {"known_error": "These bands' gap is far from HSE06's, which our tests don't cover, and a light band's mass can then be off by a factor of two or more."}}, "run_times": {"this_property": ["r²SCAN+rVV10 single point with band energies, 6 runs (12 atoms, 108 k-points): from 6 s (bands at 64 k-points) to 25 s (bands at 287 k-points) on 16 vCPUs (AMD EPYC), summing to 99 s.", "BoltzTraP2, band interpolation and Boltzmann transport (12 atoms, 4 bands, 576 irreducible k-points): 6 s on 4 vCPUs (Intel Xeon).", "Together these used 27 vCPU-minutes."]}}